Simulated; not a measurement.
{"formula": "YMgAgAl", "space_group": "F-43m", "property": "optical response and colour of a metal", "method": {"name": "r²SCAN", "program": "dft", "known_error": "In our tests on 21 metals, its reflectance near 633 nm missed the measured one by 4 percentage points in the median, but by 19 to 28 in copper, TiN and AuAl₂, and in an earlier test by 38 in VN."}, "notes": ["The spectrum is that of independent particles, without local fields or spin–orbit coupling. The free electrons' damping isn't calculated, but taken as 0.1 eV. The transitions between bands are smeared by 0.1 eV, and their lifetimes, which would smooth peaks and dips, are left out.", "A reflectance is a flat surface's at normal incidence, and the colour is that of its mirror reflection in daylight. They and ε are means over polarisations. The film is free-standing and has that mean ε, and the sunlight is AM1.5G. The sphere is far smaller than the wavelength, and a value for a range is a mean over photon energy. The dip is the lowest clear local minimum from 390 to 750 nm, and its place is only rough.", "r²SCAN puts the filled d bands of Ag too high, so any transitions from them begin too low, in a true metal by some tenths of an eV.", "The lowest plasmon is taken as the first energy at which ε₁ rises through zero with an ε₂ under 2, or under 5 if that zero is sharp. The strongest peak of energy loss can lie far higher. Over 8 eV ε₁ often grazes zero, so the plasmon can be many eV wide, and another zero could have counted. Its energy hasn't been tested against measurement."], "structure": {"cell": {"a": 6.953}, "sites": [["Y", "4a", 0, 0, 0], ["Mg", "4b", 0.5, 0.5, 0.5], ["Ag", "4c", 0.25, 0.25, 0.25], ["Al", "4d", 0.75, 0.75, 0.75]], "relaxed_in": "r²SCAN", "starting_structure": "a calculated one from the Alexandria database"}, "values": {"unscreened_plasma_energy_of_free_electrons_eV": 5.25, "lowest_plasmon_eV": 12.38, "interband_onset_eV": null, "reflectance_percent": {"450 nm": 48, "550 nm": 42, "633 nm": 50, "650 nm": 51}, "permittivity_at_633_nm": {"ε1": -1.5, "ε2": 14}, "dip_in_reflectance": {"wavelength_nm": 550, "reflectance_percent": 42}, "interband_ε2": {"0.5 eV": 8.3, "0.75 eV": 11, "1 eV": 22, "1.25 eV": 29, "1.5 eV": 21, "2 eV": 13, "3 eV": 20, "5 eV": 5.7}, "plasmonic_quality_−ε1/ε2_at_633_nm": 0.11, "colour_CIELAB": {"L*": 73, "a*": 6, "b*": -4, "C*": 7}, "sunlight_absorbed_by_an_opaque_piece_percent": 43, "daylight_through_a_10_nm_film_percent": 33, "absorption_of_a_small_sphere_in_water_um2_per_um3": {"400 to 700 nm": 15, "700 to 1350 nm": 6.5}, "mean_interband_ε2_from_800_to_2500_nm": 19}, "ground_state": {"method": "r²SCAN", "program": "dft", "energy_above_hull_meV_per_atom": 65, "magnetic_order": "none"}, "notes_on_the_results": {"notes": ["The mean ε₁ first rises through zero at 0.98 eV, but with an ε₂ of 24 that is too damped to count as a plasmon. The lowest zero that is sharp, or has little loss, is the plasmon at 12.38 eV.", "Up to 8 eV, the mean ε₂ of the transitions between bands has local peaks of 29 at 1.2 eV and 20 at 3.0 eV. It is already over 1 at 0.3 eV, the lowest energy that is looked at, so no onset is given. A clear window, in which it stays under 1 just above the plasmon, is looked for only where the plasmon lies under 5 eV.", "Between 0.5 and 5 eV, a small sphere of it in water absorbs with its most prominent peak at 2.11 eV, where its cross-section for each volume is 17 μm² per μm³ and ε is 0.46 + 12i. By 5 eV that cross-section has risen further, to 92. The sphere's plasmon needs ε₁ near −3.5 and a small ε₂."]}, "run_times": {"this_property": ["r²SCAN single point with independent-particle optics (4 atoms, 9×9×9 k-mesh, 52 bands, k·p interpolation between the k-points): 21 s on 4 vCPUs (AMD EPYC)."]}}